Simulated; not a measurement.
{"formula": "Sc2PtSn2", "space_group": "C2/m", "property": "electric field gradients and quadrupole couplings", "method": {"name": "r²SCAN", "program": "dft", "known_error": "These runs use's own PAW data, which differ from the ground state's."}, "notes": ["The gradients are for atoms at rest. Vzz is the tensor's principal value of largest size. A coupling is the size of eQVzz/h, for the isotope's tabulated quadrupole moment Q (Stone, IAEA, INDC(NDS)-0833, 2021). A site's number counts its element's sites in the structure's order.", "Spin–orbit coupling is left out, which can move the gradients at and beside Pt and Sn. In our tests it moved some heavy elements' by next to nothing, and Bi's in Bi₂Se₃ by over half.", "We haven't compared a gradient at Pt with measurement, so the known error doesn't cover it."], "caution": "Some of these results are doubtful; see the notes after them.", "structure": {"cell": {"a": 10.471, "b": 4.291, "c": 10.64, "beta": 115.18}, "sites": [["Sc", "4i", -0.011, 0, 0.3187], ["Sc", "4i", 0.1768, 0, 0.1268], ["Pt", "4i", 0.2898, 0, 0.685], ["Sn", "4i", 0.3489, 0, 0.4525], ["Sn", "4i", 0.4492, 0, 0.1078]], "relaxed_in": "r²SCAN", "starting_structure": "a guess, made by putting other elements into a structure that a learned potential had relaxed, and scaling its cell"}, "values": {"sites": {"Sc1": {"Vzz_1e21_V_per_m2": -2.69, "asymmetry": 0.85, "isotope": "45Sc", "quadrupole_coupling_size_MHz": 14.3, "highest_NQR_line_MHz": 2.83}, "Sc2": {"Vzz_1e21_V_per_m2": 1.06, "asymmetry": 0.12, "isotope": "45Sc", "quadrupole_coupling_size_MHz": 5.64, "highest_NQR_line_MHz": 1.21}, "Pt": {"Vzz_1e21_V_per_m2": -8.15, "asymmetry": 0.89, "Vzz_axis": "along b"}, "Sn1": {"Vzz_1e21_V_per_m2": 15.2, "asymmetry": 0.02}, "Sn2": {"Vzz_1e21_V_per_m2": 11.5, "asymmetry": 0.42}}}, "ground_state": {"method": "r²SCAN", "program": "dft", "energy_above_hull_meV_per_atom": 88, "magnetic_order": "none"}, "notes_on_the_results": {"notes": ["By Löwdin's projections in the DFT code, Pt's d orbitals hold 9.03 electrons, and dxy + dx²−y² − (dxz + dyz)/2 − dz² is −0.02, with z along the axis of Vzz. These counts move charge from anions to cations, so they compare only between sites with like neighbours, and to about 0.03 electron. A positive imbalance makes Vzz more positive, but uneven p orbitals, which aren't counted, often outweigh it.", "The gradient at Pt is what is left of large parts that cancel.", "At Sc1, Sc2, Sn1 and Sn2, a coarser mesh of k-points may change the gradient by up to a quarter, or by 0.04 × 10²¹ V/m² where it is small.", "Where the asymmetry is near 1, Vzz's sign and axis say little."]}, "run_times": {"this_property": ["r²SCAN single point with electric field gradients (10 atoms, 1,920 k-points): 1.9 min on 16 vCPUs (Intel Xeon).", "r²SCAN single point with electric field gradients on a coarser k-mesh as a check (10 atoms, 960 k-points): 5.0 min on 4 vCPUs (Intel Xeon).", "r²SCAN single point (10 atoms, 480 k-points): 21 s on 16 vCPUs (AMD EPYC).", "Together these used 55 vCPU-minutes."]}}